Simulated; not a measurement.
{"property": "XPS core-level shifts at a defect", "host": "bulk 2H-WSe₂", "formula": "WSe2", "space_group": "P6_3/mmc", "defect": "a vacancy of Se next to an interstitial H", "symbol": "v_Se–H_i(+1)", "charge": 1, "series": ["Core-level shifts of the host's atoms around an interstitial guest next to a vacancy of Se in bulk 2H-WSe₂"], "method": "Every value is calculated by DFT, and not measured, in the plane-wave PAW program VASP 6.6.1. The cell has 120 sites, on the measured lattice (Schutte et al., Journal of Solid State Chemistry, 1987, doi:10.1016/0022-4596(87)90057-0), with one mean-value k-point, a cutoff of 320 eV and the PAW files H, Se_GW and W_sv. The start is the lowest state of this charge in an earlier search of many sites, shapes and spins, in r²SCAN and HSE06. Its relaxation is in the meta-GGA r²SCAN, as a closed shell. That state's bonds, charges and core levels are used to choose at most three atoms, within 5.5 Å of the defect. On that structure, r²SCAN, the screened hybrid HSE06 and the GGA PBEsol give each one's binding energy as the difference of two total energies (ΔSCF), without and with a whole core hole. Its electron leaves the cell, the valence electrons relax, and the atoms and the other core electrons are held. The hole has no spin, and there is no spin–orbit coupling. Such an energy holds a constant of the PAW file, so only its shift is given, from a reference in the same supercell. Our own code aligns each cell with the perfect one by its far atoms' core levels, and takes out the potential of a charged defect's images, as Kumagai and Oba's point charges (Phys. Rev. B 89, 195205) in the crystal's calculated static permittivity. Bader charges are from critic2, with the smooth valence density summed in the whole density's basins, so they can differ from all-electron ones. The warm-ups start from neutral atoms' density, which in a charged cell draws a harmless warning from VASP's mixer (BRMIX).", "definitions": "A positive shift is to a higher binding energy. It's that between two peaks of one sample, with one Fermi level, in the limit of few defects. A defect that moves the Fermi level also moves all the peaks together, which isn't counted. A charged defect's own potential is counted, with no screening by free carriers or by a nearby defect of the other sign. The initial-state part is from the Kohn–Sham core level in the ground state, and the screening part is the rest, which is negative where the electrons screen the hole better than at the reference. The final state is the one that an SCF with a closed shell reached, and there are no satellites, widths or intensities. Few atoms lie beside a dilute defect, so a shift doesn't show that its peak could be seen. A small v is a vacancy.", "lab_check": "This method missed its lab check, whose mark was a mean miss of 25%. On 36 shifts of a host's atom with one or two known bonds changed, r²SCAN's mean miss was 0.63 eV, or 56% of the measured shifts' mean size (59% in HSE06 and 52% in PBEsol). Of the 34 that were measured at 0.3 eV or more, it gave 33 the right sign and 1 almost no shift, but it gave the smaller shift of Si–H in silicon the wrong sign. All are lines of O, C, Si, Ge or As, so no metal's line was checked, and none was measured at a lone defect in a bulk crystal. They are of the same bond at a surface, at an interface or in a film, where its strain, screening and charge differ. Our shift was too large in 13 of the 14 where our defect was charged (mostly O–H), and too small in 15 of the 22 where it was neutral. On 6 shifts between two forms of a guest, mostly in heavily doped or implanted samples, r²SCAN's mean miss was 2.55 eV (89%), with every sign right. Most of that miss is from two shifts in SiO₂ between forms of opposite charge, which it made about 2.5 times too large.", "known_error": "In our tests in r²SCAN, a cell about twice as large moved 35 shifts at 16 charged defects by a mean 0.02 eV (1.5% of their mean size) and at most 0.08, and 12 shifts at 6 neutral ones by a mean 0.04 eV (6%) and at most 0.15, at a deep defect in silicon. A cutoff of 600 eV with harder PAW files for the light elements moved 20 shifts by a mean 0.01 eV (0.7%). Like atoms' core levels in the perfect cells differ by up to 0.04 eV, and mostly by under 0.01, so a shift of under 0.1 eV means little. Searching 61 defects again, with three times the random moves, found a lower state at 7 of their 183 stable charges (4%).", "notes": ["H has no core level."], "lines": [{"line": "W 4f", "atom": "W4", "which": "the W whose bonds the defect changes most, or one of several such, which is on or near a site of its own, 2.0 Å from the nearest part of the defect", "neighbours_in_r²SCAN": "1 H at 2.05 Å and 5 Se at 2.51 to 2.53 Å", "Bader_charge_in_r²SCAN_e": 1.05, "against": "the line of W in the perfect crystal", "note": "With the hole the lowest empty level lies only 0.13 eV in r²SCAN and 0.09 eV in PBEsol above the highest filled one, at this k-point. So some charge may have fallen towards that hole, or another final state may lie close by, and this shift is less sure.", "shift_eV": {"r²SCAN": 0.59, "HSE06": 0.64, "PBEsol": 0.53}, "agreement_between_methods": "The three methods agree on the sign. They span 0.11 eV, or 19% of their mean size.", "parts_in_r²SCAN_eV": {"initial_state": 0.63, "screening": -0.04}, "alignment_and_images_included_in_r²SCAN_eV": 0.17, "reference_sites_in_r²SCAN": [{"neighbours": "6 Se at 2.52 Å", "Bader_charge_e": 1.08}]}, {"line": "Se 3d", "atom": "Se17", "which": "of the Se at and around the defect, the one with the largest initial-state shift, which is on or near a site of its own, 4.2 Å from the nearest part of the defect", "neighbours_in_r²SCAN": "3 W at 2.51 to 2.53 Å", "Bader_charge_in_r²SCAN_e": -0.5, "against": "the line of Se in the perfect crystal", "shift_eV": {"r²SCAN": 0.47, "HSE06": 0.49, "PBEsol": 0.44}, "agreement_between_methods": "The three methods agree on the sign. They span 0.05 eV, or 11% of their mean size.", "parts_in_r²SCAN_eV": {"initial_state": 0.5, "screening": -0.03}, "alignment_and_images_included_in_r²SCAN_eV": 0.16, "reference_sites_in_r²SCAN": [{"neighbours": "3 W at 2.52 Å", "Bader_charge_e": -0.54}]}], "structure_in_r²SCAN": {"shape": "One H lies between the sites, with 3 W at 2.04 to 2.05 Å. A 3-fold site of Se is empty, 0.77 Å from the H.", "largest_force_eV_per_Å": 0.02, "triplet_above_the_closed_shell_at_this_structure_and_k_point_eV": 0.66, "nearest_and_most_shifted_atoms": {"columns": "atom, x, y and z (Å from the defect's middle), Bader charge (e), and initial-state shift (eV; Se 3d and W 4f) from its own site in the perfect crystal, or for one of the defect's own atoms from its reference", "rows": ["H1 0.001 0.002 -0.384 -0.42 –", "W2 0.001 1.814 -1.330 +1.05 +0.63", "W3 -1.567 -0.907 -1.331 +1.06 +0.63", "W4 1.571 -0.907 -1.330 +1.05 +0.63", "Se5 0.003 0.001 -3.071 -0.49 +0.38", "Se6 -3.200 -0.004 0.376 -0.54 +0.39", "Se7 -1.601 -2.773 0.375 -0.53 +0.39", "Se8 1.599 2.773 0.380 -0.53 +0.39", "Se9 3.204 -0.005 0.379 -0.53 +0.39", "Se10 1.607 -2.775 0.377 -0.53 +0.39", "Se11 -1.598 2.778 0.377 -0.53 +0.39", "Se12 1.630 -0.945 3.526 -0.54 +0.14", "Se13 -0.005 1.887 3.527 -0.54 +0.14", "Se14 -1.640 -0.945 3.528 -0.54 +0.14", "W15 3.245 1.873 -1.288 +1.08 +0.41", "W16 -3.243 1.875 -1.291 +1.08 +0.41", "Se17 1.617 2.839 -2.961 -0.50 +0.50", "Se18 3.268 -0.021 -2.960 -0.50 +0.50", "Se19 -1.614 2.843 -2.961 -0.50 +0.50", "Se20 -1.649 -2.818 -2.963 -0.50 +0.50", "Se21 1.656 -2.819 -2.961 -0.50 +0.50"]}, "primitive_cell_Å": ["3.2820 0.0000 0.0000", "-1.6410 2.8423 0.0000", "0.0000 0.0000 12.9600"], "supercell_matrix": [[0, -4, 0], [1, 0, 1], [-5, -3, 0]], "nearest_image_Å": 13.1}, "run_times": ["r²SCAN relaxation in VASP, with core levels and a triplet's single point (120 atoms): 391 s on 16 vCPUs (AMD EPYC).", "r²SCAN relaxation of the perfect cell in VASP, with core levels (120 atoms): 341 s on 16 vCPUs (AMD EPYC).", "r²SCAN single point in VASP, and its Bader charges in critic2, 2 runs (120 atoms): 173 to 185 s each on 16 vCPUs (Intel Xeon).", "r²SCAN single points without a core hole and with each, in VASP, from a semilocal warm-up, 3 runs (120 atoms): 311 to 431 s each on 16 vCPUs (AMD EPYC, Intel Xeon).", "HSE06 single point without a core hole, in VASP, from a semilocal warm-up, 2 runs (120 atoms): 1,001 to 1,137 s each on 16 vCPUs (AMD EPYC).", "HSE06 single point with a core hole, in VASP, from a semilocal warm-up, 4 runs (120 atoms): 794 to 1,068 s each on 16 vCPUs (AMD EPYC, Intel Xeon).", "PBEsol single points without a core hole and with each, in VASP, from a semilocal warm-up, 3 runs (120 atoms): 187 to 283 s each on 16 vCPUs (AMD EPYC, Intel Xeon).", "PBEsol single point without a core hole, in VASP, from a semilocal warm-up (120 atoms): 109 s on 16 vCPUs (AMD EPYC)."]}